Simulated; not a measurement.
{"material": "amorphous Fe₈₁B₁₀Co₉", "nominal_atomic_percent": {"B": 10.0, "Co": 9.0, "Fe": 81.0}, "how_its_cells_were_made": "The learned potential PET-OMat-S 1.0 cooled 4 melts of about 100 atoms (starting temperature 2800 to 3100 K) at 77 to 84 K/ps, with its pressure corrected to DFT's, to 45% of their starting temperature, and then to 300 K in a few ps. VASP, in r²SCAN at one k-point, with collinear spin from a ferromagnetic start, then relaxed each glass's atoms and volume at 0 K. So fast a quench leaves more disorder than a real glass has, and the composition may really crystallise or unmix.", "cell": "Number 3 of 4. One cell's values scatter about the glass's.", "atoms_in_the_cell": {"B": 9, "Co": 9, "Fe": 79}, "structure": {"method": "A learned potential's quench, relaxed in r²SCAN by VASP.", "cubic_cell_side_angstrom": 10.322, "positions_angstrom": {"B": [[2.83, 3.15, 7.96], [0.78, 4.05, 2.54], [0.49, 1.76, 9.58], [9.97, 7.42, 2.68], [5.96, 2.63, 1.42], [7.25, 1.14, 8.18], [3.66, 5.71, 2.75], [7.01, 5.45, 1.95], [3.23, 1.78, 4.65]], "Co": [[8.15, 2.9, 7.36], [5.07, 0.52, 4.37], [7.09, 6.09, 4.09], [0.59, 4.45, 4.42], [4.34, 2.45, 0.16], [7.57, 2.23, 4.87], [5.32, 0.35, 8.75], [2.76, 10.31, 3.73], [8.25, 5.52, 0.17]], "Fe": [[1.77, 6.02, 10.32], [6.46, 4.3, 6.17], [4.18, 9.17, 2.34], [0.0, 6.71, 4.79], [5.03, 4.53, 1.66], [3.42, 1.3, 6.77], [4.33, 2.23, 2.73], [4.91, 2.83, 5.18], [3.93, 4.35, 6.68], [8.9, 6.95, 6.77], [0.6, 2.35, 7.57], [9.07, 5.45, 2.76], [7.85, 3.55, 1.34], [3.21, 9.28, 7.94], [8.4, 8.02, 4.07], [7.19, 9.78, 5.18], [10.1, 6.07, 8.89], [8.58, 4.65, 5.22], [1.35, 6.12, 2.6], [2.73, 0.86, 1.44], [5.42, 5.74, 7.93], [9.07, 0.34, 4.05], [3.53, 9.42, 10.28], [5.52, 8.25, 8.46], [6.75, 9.35, 2.7], [1.44, 3.7, 9.46], [0.55, 10.12, 0.12], [7.86, 5.15, 8.05], [10.32, 4.72, 0.84], [9.29, 9.31, 2.01], [9.36, 2.87, 3.06], [5.5, 6.89, 2.56], [9.16, 1.38, 1.0], [5.88, 6.17, 0.06], [6.58, 3.81, 3.43], [7.15, 1.4, 2.66], [9.95, 7.48, 0.53], [3.07, 7.44, 3.76], [0.03, 4.75, 6.88], [3.65, 7.02, 9.06], [7.45, 9.41, 7.6], [7.71, 7.37, 9.11], [3.92, 7.24, 6.56], [4.84, 5.72, 4.78], [6.25, 1.31, 6.49], [5.06, 9.54, 6.46], [1.7, 2.42, 3.44], [5.42, 0.5, 1.12], [5.74, 8.46, 0.54], [0.96, 2.43, 1.11], [9.2, 3.34, 9.45], [5.09, 2.69, 8.11], [0.69, 8.82, 3.92], [2.21, 5.85, 5.45], [2.67, 1.34, 9.2], [8.91, 0.79, 6.59], [2.49, 9.03, 5.68], [5.21, 8.33, 4.46], [2.06, 3.17, 5.88], [3.85, 4.59, 9.6], [1.14, 7.48, 7.09], [1.68, 8.57, 1.72], [1.02, 10.28, 7.81], [7.77, 7.37, 1.6], [1.1, 0.75, 5.41], [7.01, 1.71, 10.11], [2.66, 4.15, 1.48], [9.93, 2.59, 5.39], [9.85, 9.05, 5.97], [6.54, 7.24, 6.31], [6.39, 3.94, 9.74], [3.58, 6.94, 1.13], [1.53, 8.19, 9.42], [9.63, 8.7, 8.52], [7.85, 9.59, 10.3], [3.23, 4.12, 3.94], [2.16, 5.34, 7.87], [0.63, 0.54, 2.65], [9.13, 0.84, 8.91]]}}, "density": {"method": "The volume that VASP's r²SCAN gave after the learned potential's quench.", "known_error": "Against 31 measured amorphous metals it was 3% high on average, and its root-mean-square error in a change was 9%.", "g_per_cm3": 7.61}}